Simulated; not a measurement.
{"formula": "FePO4", "space_group": "Cmcm", "property": "phonon spectrum", "method": {"name": "harmonic phonons by finite displacements in r²SCAN+U", "program": "The DFT code for the forces and phonopy 4.13 for the interpolation, with our own scripts for the force constants and sums", "known_error": "In our tests of r²SCAN on magnetic insulators, mostly with a U, the highest optical frequency at Γ, without any longitudinal shift, was typically 1% from the measured one and at worst 35% (17 crystals), and the entropy, which lacks the spins' part, up to 22% too low (4)."}, "notes": ["The force constants are from frozen waves at 12 distinct wavevectors, on a superlattice that is at least 16 Å across.", "The LO–TO splitting is from Born charges and ε∞ found by perturbation theory with PBEsol+U, on the crystal as relaxed in PBEsol+U, with a U of 3.5 eV on Fe, so the longitudinal modes and the highest frequency are less sure than the rest.", "The optical frequencies at Γ are without the shift of the longitudinal modes.", "The sums over the modes are given whether or not the crystal survives to each temperature, and leave out anharmonicity, thermal expansion and the spins' part.", "An instability between the calculated wavevectors could be missed, as could a weak one to a uniform strain.", "The Debye temperature is that of a Debye spectrum with the same mean frequency, and can lie far from the usual one, which rests on the sound waves.", "The dispersion's lines are in the reciprocal axes of the conventional cell, and run from Γ up to the wave that doubles the primitive cell. A point with * is interpolated, which is least sure for the lowest branches, and can make a real mode imaginary. At ζ = 0 the longitudinal modes have their shift for that direction.", "Wavevectors q are in the reciprocal axes of the conventional cell. After ≡ comes the shortest equivalent one.", "The remaining notes are on the crystal's structure and ground state.", "In our tests on oxides, the gap in r²SCAN with a U missed measured ones by 0.5 eV on average, and was about as often too wide as too narrow.", "r²SCAN+U can choose the wrong magnetic order, or give one to a crystal that really has none."], "caution": "The crystal's structure or ground state is in some doubt; see the notes after the results.", "values": {"has_imaginary_modes": false, "highest_frequency_cm-1": 1170, "optical_frequencies_at_gamma_cm-1": [131, 167, 186, 187, 189, 223, 246, 262, 267, 284, 289, 318, 386, 386, 421, 438, 441, 461, 478, 527, 539, 539, 545, 638, 646, 895, 900, 929, 938, 1043, 1049, 1071, 1140], "highest_longitudinal_frequency_at_gamma_cm-1": 1167, "frequencies_at_zone_boundary_cm-1": {"q = (1, 0, 0) ≡ (0, 1, 0)": [100, 103, 133, 177, 190, 201, 203, 207, 209, 249, 263, 279, 286, 288, 289, 311, 334, 359, 427, 471, 496, 504, 514, 553, 554, 564, 659, 661, 902, 907, 956, 958, 1042, 1085, 1120, 1158], "q = (0, 0, 1/2)": [103, 103, 115, 115, 147, 147, 195, 195, 245, 245, 257, 257, 310, 310, 333, 333, 443, 443, 444, 444, 471, 471, 534, 534, 538, 538, 659, 659, 897, 897, 933, 933, 1045, 1045, 1152, 1152], "q = (1/2, 1/2, 0)": [108, 116, 122, 170, 170, 182, 222, 228, 230, 268, 269, 274, 280, 308, 316, 350, 358, 374, 444, 458, 478, 490, 525, 540, 541, 566, 620, 674, 913, 916, 935, 987, 1049, 1081, 1125, 1131], "q = (1, 0, 1/2) ≡ (0, 1, 1/2)": [109, 109, 183, 183, 197, 197, 210, 210, 220, 220, 252, 252, 292, 292, 293, 293, 344, 344, 457, 457, 501, 501, 537, 537, 547, 547, 663, 663, 904, 904, 957, 957, 1067, 1067, 1131, 1131], "q = (1/2, 1/2, 1/2)": [136, 136, 158, 158, 181, 181, 208, 208, 253, 253, 274, 274, 292, 292, 320, 320, 374, 374, 465, 465, 472, 472, 535, 535, 541, 541, 656, 656, 913, 913, 962, 962, 1047, 1047, 1136, 1136]}, "dispersion_cm-1": {"(ζ, 0, 0)": {"ζ = 0": [0, 0, 0, 131, 167, 186, 189, 203, 223, 246, 262, 284, 289, 318, 366, 386, 386, 421, 438, 441, 461, 478, 535, 539, 539, 545, 638, 646, 900, 929, 938, 1043, 1049, 1064, 1071, 1140], "ζ = 1/2": [115, 124, 134, 159, 179, 182, 211, 217, 259, 262, 279, 283, 293, 312, 313, 327, 355, 366, 441, 445, 488, 494, 526, 536, 546, 567, 648, 650, 906, 924, 935, 1005, 1041, 1078, 1122, 1129], "ζ = 1": [100, 103, 133, 177, 190, 201, 203, 207, 209, 249, 263, 279, 286, 288, 289, 311, 334, 359, 427, 471, 496, 504, 514, 553, 554, 564, 659, 661, 902, 907, 956, 958, 1042, 1085, 1120, 1158]}, "(0, ζ, 0)": {"ζ = 0": [0, 0, 0, 131, 167, 186, 187, 189, 223, 246, 262, 267, 284, 317, 318, 386, 398, 421, 438, 441, 461, 527, 528, 539, 545, 570, 638, 646, 895, 900, 938, 952, 1043, 1071, 1140, 1167], "ζ = 1/2": [77, 85, 132, 138, 177, 183, 189, 192, 222, 235, 264, 278, 287, 305, 315, 335, 358, 402, 427, 468, 483, 512, 516, 545, 551, 575, 622, 677, 898, 903, 948, 955, 1041, 1080, 1128, 1169], "ζ = 1": [100, 103, 133, 177, 190, 201, 203, 207, 209, 249, 263, 279, 286, 288, 289, 311, 334, 359, 427, 471, 496, 504, 514, 553, 554, 564, 659, 661, 902, 907, 956, 958, 1042, 1085, 1120, 1158]}, "(0, 0, ζ)": {"ζ = 0": [0, 0, 0, 131, 186, 187, 187, 223, 225, 246, 262, 267, 284, 289, 318, 386, 421, 438, 441, 461, 466, 478, 527, 539, 539, 545, 646, 660, 895, 900, 929, 938, 1043, 1049, 1140, 1151], "ζ = 1/4*": [58, 67, 79, 125, 165, 177, 188, 217, 230, 234, 261, 280, 288, 300, 317, 366, 434, 438, 441, 455, 468, 476, 531, 534, 538, 543, 651, 661, 896, 898, 930, 936, 1044, 1047, 1146, 1151], "ζ = 1/2": [103, 103, 115, 115, 147, 147, 195, 195, 245, 245, 257, 257, 310, 310, 333, 333, 443, 443, 444, 444, 471, 471, 534, 534, 538, 538, 659, 659, 897, 897, 933, 933, 1045, 1045, 1152, 1152]}}, "density_of_states": {"bin_width_cm-1": 100, "percent_of_modes": [2, 17, 19, 12, 11, 12, 6, 0, 0, 11, 6, 6]}, "mean_frequency_cm-1": 493, "mean_frequency_by_element_cm-1": {"Fe": 235, "P": 635, "O": 523}, "debye_temperature_of_the_mean_frequency_K": 947, "widest_gap_cm-1": 217, "branch_groups": [{"branches": 26, "range_cm-1": [0, 575], "kinetic_energy_percent": {"O": 65, "Fe": 23, "P": 12}}, {"branches": 2, "range_cm-1": [619, 678], "kinetic_energy_percent": {"O": 73, "P": 21}}, {"branches": 8, "range_cm-1": [895, 1170], "kinetic_energy_percent": {"O": 70, "P": 30}}], "zero_point_energy_meV_per_atom": 91.8, "vibrational_free_energy_meV_per_atom": {"50 K": 92, "100 K": 91, "200 K": 85, "298 K": 73, "600 K": 4, "1000 K": -138}, "vibrational_entropy_J_per_K_mol_atoms": {"50 K": 0.5, "100 K": 2.8, "200 K": 9.0, "298 K": 14.7, "600 K": 28.1, "1000 K": 39.7}, "isochoric_heat_capacity_J_per_K_mol_atoms": {"50 K": 1.5, "100 K": 5.7, "200 K": 12.2, "298 K": 16.2, "600 K": 21.6, "1000 K": 23.6}, "isochoric_specific_heat_at_298_K_J_per_g_K": 0.645, "mean_on_site_force_constant_N_per_m": {"Fe": 242, "P": 965, "O": 344}, "rms_displacement_along_one_axis_at_298_K_Å": {"Fe": 0.072, "P": 0.06, "O": 0.077}, "rms_displacement_along_one_axis_at_0_K_Å": {"Fe": 0.041, "P": 0.038, "O": 0.054}, "rms_displacement_by_axis_at_298_K_Å": {"Fe": {"a": 0.081, "b": 0.065, "c": 0.068}, "P": {"a": 0.056, "b": 0.057, "c": 0.066}, "O": {"a": 0.077, "b": 0.076, "c": 0.078}}}, "measured": ["Measured on FePO4 (P3121): standard entropy 122.2 J/(mol K) (298.15 K, PPMS calorimetry).", "Measured on FePO4 (P3121): standard entropy 122.2 J/(mol K), or 20.37 J/(K·mol of atoms) (298.15 K, PPMS calorimetry)."], "structure": {"cell": {"a": 5.233, "b": 7.805, "c": 6.363}, "sites": [["Fe", "4a", 0, 0, 0], ["P", "4c", 0, 0.3491, 0.25], ["O", "8f", 0, 0.2423, 0.0511], ["O", "8g", 0.2432, 0.4659, 0.25]], "relaxed_in": "r²SCAN+U (U = 2.5 eV on Fe)", "starting_structure": "a calculated one from the Materials Project"}, "ground_state": {"method": "r²SCAN+U", "program": "dft", "energy_above_hull_meV_per_atom": 0, "magnetic_order": "antiferromagnetic"}, "notes_on_the_results": {"notes": ["The zone's boundary is listed only where a wave doubles the cell. The softest mode there has 80% of its kinetic energy on Fe and 16% on O. Fe moves furthest.", "The forces are those of its calculated antiferromagnetic order at 0 K.", "The remaining notes are on the crystal's structure and ground state.", "In rougher runs, whose k-points may differ, another magnetic order lies only 2.6 meV per Fe above the one that is given, and has a gap in r²SCAN+U that is about 0.3 eV narrower."]}, "run_times": {"this_property": ["r²SCAN+U single point, 115 runs (spin-polarised): from 17 s (12 atoms, 256 k-points) to 3.9 min (48 atoms, 64 k-points) on 16 vCPUs (Intel Xeon), summing to 3.0 h.", "PBEsol+U single point, 2 runs (12 atoms, spin-polarised): 11 s (72 k-points) and 32 s (320 k-points) on 4 vCPUs (AMD EPYC).", "PBEsol+U relaxation (12 atoms, 72 k-points, spin-polarised, 6 steps): 20 s on 4 vCPUs (AMD EPYC).", "PBEsol+U single point with band energies, 2 runs (12 atoms, 320 k-points, spin-polarised): 8 s (bands at 13 k-points) and 10 s (bands at 112 k-points) on 16 vCPUs (AMD EPYC).", "PBEsol+U DFPT permittivity and Born charges with their ground state (12 atoms, 128 k-points, 512-point k-mesh for the field's response in a reduced basis, 1,024-point k-mesh for the sum of the electric susceptibility, spin-polarised): 3.3 min on 16 vCPUs (AMD EPYC).", "phonopy, phonon spectrum and thermal properties from given force constants (12 atoms): 5 s on 4 vCPUs (AMD EPYC).", "phonopy, phonon density of states from given force constants (12 atoms): 3 s on 4 vCPUs (AMD EPYC).", "phonopy, phonon dispersion from given force constants (12 atoms): 2 s on 4 vCPUs (AMD EPYC).", "Together these used 48 vCPU-hours."]}}